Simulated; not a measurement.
{"material": "Pd₅B₂ on SiGe(110)", "family": "metallic compounds on silicon and germanium", "design": {"semiconductor": "SiGe", "face": "(110)", "contact": "Pd5B2"}, "name": "Pd₅B₂ on SiGe(110)", "semiconductor": "SiGe", "semiconductor_face": "(110)", "contact": "Pd5B2", "contact_structure": "relaxed from COD 1525620", "contact_space_group": "C2/c", "spin": "none, so any magnetic order is left out", "terminating_element": null, "segregated_element": null, "method": "Periodic cells of alternating semiconductor and contact, each with two interfaces and its own orientation of the contact, which takes the strain. The learned potential PET-MAD chose each cell's endings and arrangement. Our DFT code then relaxed all but the semiconductor's middle in r²SCAN (PAW, 480 eV). A barrier joins r²SCAN's Fermi level to the bulk's HSE06 band edges through the electrostatic potential in that middle, with spin–orbit coupling in the valence edge. It and the interface energy are means of the cell's two interfaces. The interface energy is against the bulk semiconductor and the strained contact, whose strain energy is the learned potential's, at the chemical potentials given, which are in the middle of any range that is left free, and against the pure element for any added atoms. That with no reservoir has each cell at the potentials that favour it least, of those that the two crystals allow. A relaxation has settled once its forces are under 0.12 eV/Å and the next step promises under 0.03 eV, or once they are under 0.35 eV/Å and two steps have gained under 0.03 eV.", "check_against_measurements": {"summary": "This method failed its comparison with measurements on such contacts. Against published barriers of 12 compound contacts on Si and Ge, half of them sputtered nitrides and most with one reading, it was 0.30 eV off (root mean square). The difference between two contacts was 0.36 eV off, which is worse than the 0.26 eV of predicting none, and had the right sign in only 7 of 18 pairs that differ by 0.2 eV or more. Three of the nitrides, including the worst miss, had an amorphous layer at the interface, which the calculation lacks, but it fails without them too. SiGe and interface energies are unchecked. So these values are this method's, and aren't known to be a real contact's.", "properties": {}}, "notes": ["every interface is clean and at 0 K; the search lets the outer 3 to 4 Å of each crystal mix, which for a reactive metal can take up most or all of the contact, as that may be only 11 Å thick", "the search is short and can miss the lowest arrangement, and the barriers have no image lowering or band bending", "the k-mesh is shifted to leave out the zone's centre, so states at a band's very edge aren't sampled; a negative barrier means that the Fermi level lies in the band, and its size is rough", "VASP supplied the band edges' small steps from the k-mesh to the true extrema, and the spin–orbit shift", "SiGe is an ordered crystal, which stands for the alloy with equal parts"], "caution": "Some of these results are doubtful; see the notes after them.", "electron_barrier_eV": 0.74, "hole_barrier_eV": 0.29, "hse06_band_gap_eV": 1.03, "interface_energy_J_per_m2": -0.34, "interface_energy_with_no_reservoir_J_per_m2": -0.07, "values_are": "means over the cells", "cells_without_a_result": 0, "barrier_standard_error_eV": 0.1, "barrier_standard_error_is": "from the 0.14 eV by which such a contact's cells usually scatter", "chemical_potentials_against_the_elements_eV": {"Si": 0.01, "Ge": 0.01, "Pd": -0.19, "B": -0.48}, "cells": [{"contact_face": "(100)", "contact_strains_percent": [1.1, -1.4], "area_angstrom2": 108.7, "formula": "B32Ge63Pd98Si65", "electron_barrier_eV": 0.76, "hole_barrier_eV": 0.27, "interface_energy_J_per_m2": -0.22, "k_mesh": [6, 2, 1], "largest_force_eV_per_angstrom": 0.038, "relaxation_settled": true, "thickest_mixed_layer_angstrom": 2.1, "contact_atoms": 130, "contact_atoms_over_3.6_angstrom_from_the_semiconductors": 66, "structure_from_the_learned_potential": {"lattice_angstrom": [[0.0, 5.545, 0.0], [-19.603, 0.0, 0.0], [-7.693, 2.0, 39.869]], "species": ["Pd", "B", "Pd", "B", "Pd", "B", "Pd", "Pd", "Pd", "Pd", "B", "B", "Pd", "B", "B", "B", "Pd", "Pd", "Pd", "Pd", "Pd", "Pd", "Pd", "Pd", "Si", "Si", "Pd", "Si", "Pd", "Ge", "Pd", "Pd", "Si", "Ge", "Si", "Ge", "Ge", "Pd", "Pd", "Pd", "Pd", "Pd", "Si", "Si", "Si", "Ge", "Ge", "Ge", "Si", "Si", "Ge", "Ge", "Ge", "Si", "Ge", "Si", "Ge", "Ge", "Si", "Si", "Ge", "Si", "Si", "Si", "Si", "Si", "Si", "Ge", "Ge", "Ge", "Ge", "Ge", "Si", "Si", "Si", "Si", "Si", "Ge", "Ge", "Ge", "Ge", "Ge", "Si", "Si", "Si", "Si", "Si", "Ge", "Ge", "Ge", "Ge", "Ge", "Si", "Si", "Si", "Si", "Si", "Ge", "Ge", "Ge", "Ge", "Ge", "Si", "Si", "Si", "Si", "Si", "Ge", "Ge", "Ge", "Ge", "Ge", "Si", "Si", "Si", "Si", "Si", "Ge", "Ge", "Ge", "Ge", "Ge", "Si", "Si", "Si", "Si", "Si", "Ge", "Ge", "Ge", "Ge", "Ge", "Ge", "Si", "Si", "Si", "Ge", "Ge", "Ge", "Si", "Si", "Ge", "Ge", "Ge", "Ge", "Si", "Ge", "Ge", "Si", "Si", "Si", "Si", "Pd", "Pd", "Pd", "Ge", "Ge", "Ge", "Pd", "Pd", "Pd", "Si", "Pd", "Pd", "Pd", "Ge", "Si", "Si", "Si", "Si", "Pd", "Pd", "Pd", "Pd", "Pd", "Pd", "Pd", "Pd", "Pd", "Pd", "Pd", "Pd", "Pd", "Pd", "Pd", "B", "B", "Pd", "B", "B", "B", "B", "B", "B", "Pd", "Pd", "Pd", "Pd", "Pd", "Pd", "Pd", "Pd", "Pd", "Pd", "Pd", "Pd", "Pd", "Pd", "Pd", "Pd", "B", "B", "B", "B", "B", "B", "B", "B", "Pd", "Pd", "Pd", "Pd", "Pd", "Pd", "Pd", "Pd", "Pd", "Pd", "Pd", "Pd", "Pd", "Pd", "Pd", "Pd", "B", "B", "B", "B", "B", "B", "B", "B", "Pd", "Pd", "Pd", "Pd", "Pd", "Pd", "Pd", "Pd", "Pd", "Pd", "Pd", "Pd", "Pd", "Pd", "Pd", "Pd"], "cartesian_positions_angstrom": [[-7.094, 1.97, -15.599], [-3.106, 3.878, -15.574], [-2.022, 1.973, -15.518], [-10.131, 1.068, -15.613], [-6.099, 4.709, -15.535], [-14.888, 1.142, -15.33], [-1.187, 4.786, -15.385], [-16.908, 2.024, -15.291], [-11.197, 4.711, -15.339], [-16.02, 4.736, -15.261], [-17.978, 3.944, -15.301], [-13.198, 3.934, -15.269], [-12.047, 1.916, -15.262], [-0.038, 1.163, -15.263], [-8.049, 3.869, -15.359], [-5.153, 1.092, -15.305], [-9.594, 2.684, -14.231], [-8.839, 5.498, -14.073], [-4.301, 2.636, -14.041], [-3.561, 5.409, -13.988], [-14.39, 2.66, -13.837], [-18.436, 5.531, -13.858], [-19.31, 2.813, -13.857], [-13.662, 5.446, -13.79], [-16.089, 0.832, -13.408], [-12.0, 3.431, -13.384], [-6.251, 0.785, -13.242], [-2.103, 1.716, -13.218], [-7.034, 3.496, -13.085], [-1.191, 4.756, -12.798], [-11.065, 5.413, -12.284], [-16.029, 4.296, -12.28], [-8.469, 1.654, -12.395], [-4.915, 4.746, -12.001], [-5.322, 2.339, -11.723], [-18.234, 3.428, -11.586], [-8.728, 4.528, -11.666], [-2.91, 3.236, -11.608], [-0.356, 1.367, -11.569], [-10.462, 2.686, -11.605], [-13.275, 3.78, -11.321], [-15.528, 1.686, -11.264], [-15.066, 5.085, -10.277], [-19.198, 5.183, -10.111], [-11.917, 5.385, -10.009], [-2.19, 1.496, -9.932], [-17.615, 1.446, -9.962], [-13.435, 1.717, -9.894], [-3.897, 5.348, -9.816], [-7.902, 0.051, -9.679], [-5.831, 1.291, -9.636], [-9.906, 1.325, -9.649], [-15.649, 4.194, -8.001], [-17.629, 2.785, -7.939], [-19.599, 4.172, -7.936], [-1.93, 2.725, -7.874], [-11.809, 4.221, -7.846], [-7.86, 4.114, -7.807], [-5.876, 2.758, -7.764], [-13.722, 2.786, -7.779], [-3.892, 4.089, -7.789], [-9.88, 2.816, -7.786], [-11.77, 0.02, -5.875], [-7.855, -0.006, -5.872], [-3.899, -0.0, -5.878], [0.026, -0.009, -5.929], [-15.693, -0.024, -5.957], [-13.74, 1.373, -5.86], [-9.811, 1.394, -5.86], [-5.878, 1.356, -5.841], [-1.928, 1.376, -5.886], [-17.623, 1.412, -5.932], [-9.802, 2.772, -3.921], [-5.881, 2.772, -3.921], [-1.96, 2.772, -3.921], [-17.643, 2.772, -3.921], [-13.722, 2.772, -3.921], [-11.762, 4.158, -3.921], [-7.841, 4.158, -3.921], [-3.921, 4.158, -3.921], [0.0, 4.158, -3.921], [-15.682, 4.158, -3.921], [-7.841, 0.0, -1.96], [-3.921, 0.0, -1.96], [0.0, 0.0, -1.96], [-15.682, 0.0, -1.96], [-11.762, 0.0, -1.96], [-9.802, 1.386, -1.96], [-5.881, 1.386, -1.96], [-1.96, 1.386, -1.96], [-17.643, 1.386, -1.96], [-13.722, 1.386, -1.96], [-5.881, 2.772, 0.0], [-1.96, 2.772, 0.0], [-17.643, 2.772, 0.0], [-13.722, 2.772, 0.0], [-9.802, 2.772, 0.0], [-7.841, 4.158, 0.0], [-3.921, 4.158, 0.0], [0.0, 4.158, 0.0], [-15.682, 4.158, 0.0], [-11.762, 4.158, 0.0], [-3.921, 0.0, 1.96], [0.0, 0.0, 1.96], [-15.682, 0.0, 1.96], [-11.762, 0.0, 1.96], [-7.841, 0.0, 1.96], [-5.881, 1.386, 1.96], [-1.96, 1.386, 1.96], [-17.643, 1.386, 1.96], [-13.722, 1.386, 1.96], [-9.802, 1.386, 1.96], [-1.96, 2.772, 3.921], [-17.643, 2.772, 3.921], [-13.722, 2.772, 3.921], [-9.802, 2.772, 3.921], [-5.881, 2.772, 3.921], [-3.921, 4.158, 3.921], [0.0, 4.158, 3.921], [-15.682, 4.158, 3.921], [-11.762, 4.158, 3.921], [-7.841, 4.158, 3.921], [0.007, 0.011, 5.874], [-15.682, 0.007, 5.878], [-11.761, -0.034, 5.939], [-7.856, -0.028, 5.917], [-3.932, 0.013, 5.876], [-1.956, 1.387, 5.876], [-17.639, 1.397, 5.888], [-13.711, 1.378, 5.865], [-9.814, 1.381, 5.902], [-5.899, 1.378, 5.878], [-3.945, 4.13, 7.802], [-1.961, 2.826, 7.796], [-13.741, 2.765, 7.817], [-17.649, 2.814, 7.842], [-7.842, 4.082, 7.874], [-19.602, 4.19, 7.84], [-15.694, 4.175, 7.846], [-5.877, 2.716, 7.868], [-9.832, 2.733, 7.9], [-11.774, 4.142, 7.955], [-5.822, 1.231, 9.748], [-13.746, 1.288, 9.676], [-1.942, 1.487, 9.735], [-0.013, 0.086, 9.775], [-9.801, 1.213, 9.752], [-17.647, 1.467, 9.82], [-3.721, 5.333, 9.852], [-7.794, 5.386, 9.905], [-15.734, 5.538, 9.859], [-11.842, 5.434, 10.055], [-16.369, 3.776, 11.289], [-3.947, 1.513, 11.47], [-7.81, 1.783, 11.481], [-14.117, 2.875, 11.506], [-9.824, 3.461, 12.016], [-0.796, 4.786, 11.875], [-3.255, 4.231, 11.9], [-10.999, 1.32, 12.064], [-7.617, 4.461, 12.073], [-18.372, 2.53, 12.045], [-12.145, 4.203, 12.082], [-1.201, 2.132, 12.075], [-16.356, 1.137, 12.175], [-5.577, 3.165, 12.237], [-17.338, 4.75, 13.155], [-2.754, 0.587, 13.342], [-12.852, 0.514, 13.362], [-7.464, 0.682, 13.56], [-5.098, 5.28, 13.823], [-9.707, 5.179, 13.961], [-18.794, 0.978, 13.875], [-19.514, 3.789, 13.983], [-14.089, 2.379, 13.92], [-14.949, 5.034, 13.997], [-8.952, 2.394, 14.108], [-4.038, 2.471, 14.116], [-11.502, 1.648, 15.024], [-1.543, 1.686, 15.15], [-12.257, 4.447, 15.079], [-2.429, 4.584, 15.214], [-16.428, 1.754, 15.217], [-7.31, 4.499, 15.326], [-6.429, 1.753, 15.372], [-18.34, 2.54, 15.482], [-0.504, 5.357, 15.469], [-17.317, 4.463, 15.47], [-10.603, 5.473, 15.865], [-5.578, 5.454, 15.92], [-13.109, 2.706, 15.854], [-15.566, 5.506, 15.917], [-8.152, 2.718, 16.037], [-3.138, 2.76, 16.017], [-14.809, 3.619, 16.62], [-0.093, 3.661, 16.734], [-4.877, 3.691, 16.752], [-9.915, 3.602, 16.617], [-18.843, 0.924, 16.724], [-3.946, 0.908, 16.696], [-8.897, 0.849, 16.683], [-13.827, 0.85, 16.585], [-17.299, 3.088, 17.925], [-2.525, 3.158, 17.99], [-7.439, 3.216, 17.941], [-12.373, 3.2, 17.803], [-16.251, 0.381, 17.869], [-1.544, 0.364, 17.984], [-6.362, 0.42, 17.938], [-11.337, 0.439, 17.815], [-15.413, 2.338, 18.357], [-0.66, 2.254, 18.454], [-5.57, 2.341, 18.465], [-10.505, 2.352, 18.386], [-18.129, 5.013, 18.36], [-3.426, 5.098, 18.42], [-8.248, 5.162, 18.446], [-13.193, 5.113, 18.353], [-19.543, 3.925, 19.516], [-4.86, 4.002, 19.523], [-9.762, 4.036, 19.397], [-14.607, 3.974, 19.396], [-18.825, 1.132, 19.492], [-4.095, 1.225, 19.502], [-9.04, 1.264, 19.445], [-13.95, 1.223, 19.374], [-17.035, 4.822, 20.34], [-2.403, 4.817, 20.497], [-7.321, 4.874, 20.476], [-12.17, 4.901, 20.39], [-16.4, 2.08, 20.418], [-1.659, 2.038, 20.514], [-6.57, 2.072, 20.461], [-11.52, 2.122, 20.379], [-17.778, 0.849, 21.56], [-3.072, 0.902, 21.67], [-7.941, 0.923, 21.705], [-12.809, 0.894, 21.68], [-1.045, 3.662, 21.696], [-5.933, 3.692, 21.659], [-10.823, 3.688, 21.608], [-15.746, 3.644, 21.679], [-0.068, 5.533, 22.0], [-4.941, 5.576, 22.02], [-9.83, 5.602, 21.982], [-14.716, 5.562, 21.854], [-18.794, 2.739, 22.084], [-4.062, 2.794, 22.028], [-8.914, 2.83, 21.882], [-13.833, 2.785, 21.873], [-17.116, 4.772, 23.006], [-2.437, 4.773, 23.234], [-7.265, 4.785, 23.206], [-12.179, 4.734, 23.116], [-1.756, 1.984, 23.243], [-6.584, 2.027, 23.193], [-11.475, 2.031, 23.126], [-16.408, 1.917, 23.118]]}, "structure_relaxed_in_r2scan": {"lattice_angstrom": [[0.0, 5.545, 0.0], [-19.603, 0.0, 0.0], [-7.685, 2.012, 39.861]], "species": ["Pd", "B", "Pd", "B", "Pd", "B", "Pd", "Pd", "Pd", "Pd", "B", "B", "Pd", "B", "B", "B", "Pd", "Pd", "Pd", "Pd", "Pd", "Pd", "Pd", "Pd", "Si", "Si", "Pd", "Si", "Pd", "Ge", "Pd", "Pd", "Si", "Ge", "Si", "Ge", "Ge", "Pd", "Pd", "Pd", "Pd", "Pd", "Si", "Si", "Si", "Ge", "Ge", "Ge", "Si", "Si", "Ge", "Ge", "Ge", "Si", "Ge", "Si", "Ge", "Ge", "Si", "Si", "Ge", "Si", "Si", "Si", "Si", "Si", "Si", "Ge", "Ge", "Ge", "Ge", "Ge", "Si", "Si", "Si", "Si", "Si", "Ge", "Ge", "Ge", "Ge", "Ge", "Si", "Si", "Si", "Si", "Si", "Ge", "Ge", "Ge", "Ge", "Ge", "Si", "Si", "Si", "Si", "Si", "Ge", "Ge", "Ge", "Ge", "Ge", "Si", "Si", "Si", "Si", "Si", "Ge", "Ge", "Ge", "Ge", "Ge", "Si", "Si", "Si", "Si", "Si", "Ge", "Ge", "Ge", "Ge", "Ge", "Si", "Si", "Si", "Si", "Si", "Ge", "Ge", "Ge", "Ge", "Ge", "Ge", "Si", "Si", "Si", "Ge", "Ge", "Ge", "Si", "Si", "Ge", "Ge", "Ge", "Ge", "Si", "Ge", "Ge", "Si", "Si", "Si", "Si", "Pd", "Pd", "Pd", "Ge", "Ge", "Ge", "Pd", "Pd", "Pd", "Si", "Pd", "Pd", "Pd", "Ge", "Si", "Si", "Si", "Si", "Pd", "Pd", "Pd", "Pd", "Pd", "Pd", "Pd", "Pd", "Pd", "Pd", "Pd", "Pd", "Pd", "Pd", "Pd", "B", "B", "Pd", "B", "B", "B", "B", "B", "B", "Pd", "Pd", "Pd", "Pd", "Pd", "Pd", "Pd", "Pd", "Pd", "Pd", "Pd", "Pd", "Pd", "Pd", "Pd", "Pd", "B", "B", "B", "B", "B", "B", "B", "B", "Pd", "Pd", "Pd", "Pd", "Pd", "Pd", "Pd", "Pd", "Pd", "Pd", "Pd", "Pd", "Pd", "Pd", "Pd", "Pd", "B", "B", "B", "B", "B", "B", "B", "B", "Pd", "Pd", "Pd", "Pd", "Pd", "Pd", "Pd", "Pd", "Pd", "Pd", "Pd", "Pd", "Pd", "Pd", "Pd", "Pd"], "cartesian_positions_angstrom": [[-7.09, 1.978, -15.576], [-3.122, 3.884, -15.542], [-2.055, 1.974, -15.504], [-10.147, 1.08, -15.566], [-6.146, 4.717, -15.524], [-14.895, 1.148, -15.26], [-1.212, 4.78, -15.395], [-16.916, 2.008, -15.309], [-11.203, 4.719, -15.356], [-16.074, 4.731, -15.253], [-17.994, 3.921, -15.32], [-13.2, 3.944, -15.218], [-12.046, 1.906, -15.246], [-0.072, 1.151, -15.254], [-8.074, 3.882, -15.297], [-5.175, 1.095, -15.286], [-9.616, 2.689, -14.172], [-8.896, 5.51, -13.973], [-4.31, 2.645, -14.03], [-3.559, 5.395, -13.939], [-14.385, 2.677, -13.806], [-18.466, 5.505, -13.844], [-19.347, 2.796, -13.851], [-13.716, 5.466, -13.766], [-16.151, 0.843, -13.402], [-12.003, 3.453, -13.396], [-6.267, 0.805, -13.225], [-2.105, 1.762, -13.192], [-7.05, 3.507, -13.116], [-1.207, 4.803, -12.783], [-11.099, 5.373, -12.193], [-16.019, 4.325, -12.23], [-8.473, 1.671, -12.326], [-4.998, 4.755, -11.938], [-5.349, 2.37, -11.707], [-18.249, 3.463, -11.582], [-8.765, 4.424, -11.632], [-2.967, 3.31, -11.612], [-0.36, 1.368, -11.546], [-10.519, 2.664, -11.559], [-13.284, 3.736, -11.338], [-15.504, 1.634, -11.285], [-15.017, 5.08, -10.234], [-19.153, 5.192, -10.097], [-12.014, 5.34, -9.956], [-2.214, 1.572, -9.947], [-17.622, 1.507, -9.993], [-13.452, 1.725, -9.844], [-3.853, 5.356, -9.823], [-7.898, 0.014, -9.7], [-5.819, 1.272, -9.649], [-9.927, 1.273, -9.655], [-15.642, 4.201, -7.981], [-17.62, 2.787, -7.92], [-19.59, 4.188, -7.924], [-1.918, 2.732, -7.859], [-11.792, 4.206, -7.819], [-7.858, 4.096, -7.813], [-5.865, 2.749, -7.771], [-13.716, 2.788, -7.743], [-3.887, 4.105, -7.795], [-9.871, 2.784, -7.79], [-11.757, 0.019, -5.863], [-7.847, -0.014, -5.876], [-3.897, 0.001, -5.876], [0.026, -0.002, -5.916], [-15.684, -0.016, -5.941], [-13.73, 1.368, -5.846], [-9.802, 1.384, -5.854], [-5.877, 1.356, -5.845], [-1.929, 1.379, -5.879], [-17.621, 1.408, -5.924], [-9.802, 2.772, -3.921], [-5.881, 2.772, -3.921], [-1.96, 2.772, -3.921], [-17.643, 2.772, -3.921], [-13.722, 2.772, -3.921], [-11.762, 4.158, -3.921], [-7.841, 4.158, -3.921], [-3.921, 4.158, -3.921], [0.0, 4.158, -3.921], [-15.682, 4.158, -3.921], [-7.841, 0.0, -1.96], [-3.921, 0.0, -1.96], [0.0, 0.0, -1.96], [-15.682, 0.0, -1.96], [-11.762, 0.0, -1.96], [-9.802, 1.386, -1.96], [-5.881, 1.386, -1.96], [-1.96, 1.386, -1.96], [-17.643, 1.386, -1.96], [-13.722, 1.386, -1.96], [-5.881, 2.772, 0.0], [-1.96, 2.772, 0.0], [-17.643, 2.772, 0.0], [-13.722, 2.772, 0.0], [-9.802, 2.772, 0.0], [-7.841, 4.158, 0.0], [-3.921, 4.158, 0.0], [0.0, 4.158, 0.0], [-15.682, 4.158, 0.0], [-11.762, 4.158, 0.0], [-3.921, 0.0, 1.96], [0.0, 0.0, 1.96], [-15.682, 0.0, 1.96], [-11.762, 0.0, 1.96], [-7.841, 0.0, 1.96], [-5.881, 1.386, 1.96], [-1.96, 1.386, 1.96], [-17.643, 1.386, 1.96], [-13.722, 1.386, 1.96], [-9.802, 1.386, 1.96], [-1.96, 2.772, 3.921], [-17.643, 2.772, 3.921], [-13.722, 2.772, 3.921], [-9.802, 2.772, 3.921], [-5.881, 2.772, 3.921], [-3.921, 4.158, 3.921], [0.0, 4.158, 3.921], [-15.682, 4.158, 3.921], [-11.762, 4.158, 3.921], [-7.841, 4.158, 3.921], [0.025, 0.005, 5.867], [-15.677, -0.002, 5.886], [-11.757, -0.016, 5.924], [-7.844, -0.013, 5.91], [-3.922, 0.023, 5.867], [-1.942, 1.376, 5.868], [-17.626, 1.39, 5.884], [-13.712, 1.374, 5.852], [-9.804, 1.383, 5.897], [-5.889, 1.39, 5.882], [-3.9, 4.148, 7.786], [-1.934, 2.811, 7.781], [-13.721, 2.768, 7.788], [-17.62, 2.776, 7.842], [-7.837, 4.112, 7.867], [-19.568, 4.156, 7.805], [-15.679, 4.159, 7.858], [-5.853, 2.755, 7.866], [-9.822, 2.751, 7.886], [-11.759, 4.157, 7.925], [-5.765, 1.192, 9.672], [-13.726, 1.272, 9.628], [-1.887, 1.478, 9.725], [0.004, 0.033, 9.724], [-9.793, 1.306, 9.794], [-17.633, 1.388, 9.801], [-3.712, 5.346, 9.839], [-7.79, 5.447, 9.881], [-15.682, 5.469, 9.897], [-11.805, 5.448, 10.022], [-16.134, 3.773, 11.514], [-3.874, 1.575, 11.437], [-7.6, 1.752, 11.517], [-13.877, 2.886, 11.464], [-9.701, 3.32, 11.861], [-0.736, 4.721, 11.82], [-3.221, 4.277, 11.907], [-11.212, 1.408, 12.04], [-7.592, 4.459, 12.007], [-18.282, 2.566, 11.98], [-11.97, 4.245, 12.08], [-1.161, 2.147, 12.071], [-16.334, 1.087, 12.111], [-5.515, 3.232, 12.165], [-17.39, 4.77, 13.163], [-2.782, 0.621, 13.346], [-12.923, 0.455, 13.382], [-7.519, 0.614, 13.586], [-5.122, 5.281, 13.799], [-9.742, 5.114, 13.917], [-18.826, 0.998, 13.855], [-19.508, 3.787, 13.98], [-14.13, 2.379, 13.886], [-15.001, 5.028, 14.02], [-8.985, 2.35, 14.054], [-4.077, 2.475, 14.109], [-11.546, 1.608, 14.993], [-1.565, 1.7, 15.158], [-12.263, 4.398, 15.062], [-2.446, 4.594, 15.217], [-16.465, 1.732, 15.211], [-7.299, 4.452, 15.296], [-6.455, 1.729, 15.368], [-18.366, 2.532, 15.482], [-0.516, 5.349, 15.43], [-17.335, 4.452, 15.49], [-10.612, 5.445, 15.828], [-5.577, 5.443, 15.906], [-13.149, 2.68, 15.844], [-15.595, 5.482, 15.951], [-8.204, 2.702, 15.998], [-3.167, 2.768, 16.004], [-14.858, 3.561, 16.622], [-0.102, 3.678, 16.738], [-4.905, 3.673, 16.751], [-9.95, 3.573, 16.613], [-18.896, 0.919, 16.726], [-3.967, 0.908, 16.705], [-8.908, 0.814, 16.646], [-13.842, 0.81, 16.588], [-17.335, 3.082, 17.968], [-2.534, 3.146, 17.984], [-7.477, 3.164, 17.925], [-12.417, 3.168, 17.816], [-16.284, 0.379, 17.901], [-1.566, 0.341, 18.043], [-6.382, 0.367, 17.952], [-11.34, 0.406, 17.812], [-15.45, 2.333, 18.408], [-0.688, 2.252, 18.478], [-5.623, 2.312, 18.482], [-10.554, 2.331, 18.401], [-18.159, 5.026, 18.39], [-3.437, 5.091, 18.451], [-8.275, 5.134, 18.443], [-13.186, 5.104, 18.382], [-19.578, 3.935, 19.52], [-4.852, 3.966, 19.515], [-9.767, 4.0, 19.393], [-14.64, 3.983, 19.399], [-18.861, 1.142, 19.511], [-4.14, 1.211, 19.5], [-9.07, 1.237, 19.432], [-13.97, 1.217, 19.38], [-17.074, 4.835, 20.373], [-2.418, 4.842, 20.531], [-7.311, 4.894, 20.458], [-12.175, 4.913, 20.391], [-16.425, 2.091, 20.457], [-1.7, 2.058, 20.529], [-6.614, 2.1, 20.464], [-11.542, 2.132, 20.403], [-17.785, 0.868, 21.606], [-3.082, 0.915, 21.706], [-7.98, 0.942, 21.655], [-12.832, 0.909, 21.665], [-1.068, 3.676, 21.713], [-5.937, 3.72, 21.636], [-10.828, 3.713, 21.592], [-15.748, 3.679, 21.661], [-0.078, 5.573, 21.988], [-4.959, 5.618, 22.001], [-9.852, 5.636, 21.949], [-14.734, 5.601, 21.842], [-18.806, 2.788, 22.056], [-4.073, 2.838, 22.0], [-8.941, 2.859, 21.884], [-13.859, 2.814, 21.878], [-17.087, 4.781, 23.046], [-2.43, 4.788, 23.266], [-7.277, 4.796, 23.195], [-12.188, 4.766, 23.113], [-1.794, 2.004, 23.266], [-6.611, 2.039, 23.191], [-11.512, 2.05, 23.154], [-16.436, 1.94, 23.172]]}}, {"contact_face": "(100)", "contact_strains_percent": [5.2, 1.1], "area_angstrom2": 87.0, "formula": "B24Ge52Pd75Si52", "electron_barrier_eV": 0.73, "hole_barrier_eV": 0.31, "interface_energy_J_per_m2": -0.47, "rough_electron_barriers_at_the_semiconductors_upper_and_lower_faces_from_the_field_in_its_middle_eV": [0.79, 0.67], "k_mesh": [6, 2, 1], "largest_force_eV_per_angstrom": 0.074, "relaxation_settled": true, "thickest_mixed_layer_angstrom": 2.2, "contact_atoms": 99, "contact_atoms_over_3.6_angstrom_from_the_semiconductors": 47, "structure_from_the_learned_potential": {"lattice_angstrom": [[0.0, 5.545, 0.0], [-15.682, 0.0, 0.0], [-0.281, -1.325, 39.764]], "species": ["B", "B", "B", "Pd", "Pd", "B", "B", "B", "Pd", "Pd", "Pd", "Pd", "Pd", "Pd", "Pd", "Pd", "Pd", "Pd", "Si", "Si", "Si", "Pd", "Ge", "Pd", "Pd", "Si", "Ge", "Ge", "Pd", "Ge", "Pd", "Pd", "Pd", "Si", "Ge", "Ge", "Si", "Ge", "Ge", "Si", "Si", "Ge", "Si", "Si", "Si", "Si", "Ge", "Ge", "Ge", "Si", "Si", "Si", "Si", "Ge", "Ge", "Ge", "Ge", "Si", "Si", "Si", "Si", "Ge", "Ge", "Ge", "Ge", "Si", "Si", "Si", "Si", "Ge", "Ge", "Ge", "Ge", "Si", "Si", "Si", "Si", "Ge", "Ge", "Ge", "Ge", "Si", "Si", "Si", "Si", "Ge", "Ge", "Ge", "Ge", "Si", "Si", "Si", "Si", "Ge", "Ge", "Ge", "Ge", "Si", "Si", "Si", "Si", "Ge", "Ge", "Ge", "Ge", "Ge", "Si", "Ge", "Si", "Si", "Ge", "Ge", "Si", "Si", "Ge", "Si", "Ge", "Ge", "Si", "Ge", "Si", "Pd", "Pd", "Ge", "Ge", "Pd", "Pd", "Pd", "Pd", "Ge", "Si", "Pd", "Si", "Pd", "Ge", "Si", "Si", "Pd", "Pd", "Pd", "Pd", "Pd", "Pd", "Pd", "Pd", "Pd", "Pd", "Pd", "Pd", "B", "B", "B", "B", "B", "B", "Pd", "Pd", "Pd", "Pd", "Pd", "Pd", "Pd", "Pd", "Pd", "Pd", "Pd", "Pd", "B", "B", "B", "B", "B", "B", "Pd", "Pd", "Pd", "Pd", "Pd", "Pd", "Pd", "Pd", "Pd", "Pd", "Pd", "Pd", "B", "B", "B", "B", "B", "B", "Pd", "Pd", "Pd", "Pd", "Pd", "Pd", "Pd", "Pd", "Pd", "Pd", "Pd", "Pd"], "cartesian_positions_angstrom": [[-11.655, 4.363, -15.852], [-8.981, 1.603, -15.821], [-3.76, 1.592, -15.999], [-2.815, 5.183, -15.434], [-1.897, 2.297, -15.342], [-0.932, 4.209, -15.488], [-6.291, 4.388, -15.892], [-14.526, 1.631, -15.239], [-7.285, 2.676, -15.052], [-12.628, 2.578, -14.988], [-13.331, 5.4, -14.903], [-7.921, 5.432, -14.951], [-10.699, 4.528, -14.007], [-4.532, 2.139, -14.091], [-15.223, 3.377, -14.069], [-9.684, 1.769, -13.773], [-0.1, 0.642, -13.543], [-5.27, 4.914, -14.01], [-2.531, 0.87, -13.392], [-11.892, 1.007, -13.321], [-6.593, 1.176, -13.269], [-2.05, 3.996, -13.092], [-8.431, 3.842, -13.03], [-13.727, 2.13, -12.058], [-12.797, 4.824, -11.977], [-0.873, 2.226, -11.89], [-15.302, 4.42, -11.759], [-11.232, 2.897, -11.695], [-6.219, 3.331, -11.846], [-4.058, 4.492, -11.826], [-3.511, 2.034, -11.521], [-9.918, 5.04, -11.367], [-7.936, 1.375, -11.272], [-7.627, 4.768, -10.436], [-10.078, 1.59, -9.918], [-5.832, 1.628, -9.962], [-11.867, 5.465, -9.809], [-1.823, 1.405, -9.714], [-13.746, 1.372, -9.732], [-3.922, 0.16, -9.8], [-15.646, 5.481, -9.645], [-7.836, 4.166, -8.005], [-9.791, 2.77, -7.854], [-1.964, 2.82, -7.814], [-5.898, 2.792, -7.863], [-13.694, 2.764, -7.796], [-3.944, 4.202, -7.866], [-11.751, 4.142, -7.821], [-15.655, 4.113, -7.726], [-11.747, -0.004, -5.88], [-7.836, -0.026, -5.968], [-3.931, 0.003, -5.881], [-0.002, 0.025, -5.845], [-13.704, 1.372, -5.858], [-9.783, 1.379, -5.894], [-5.886, 1.391, -5.902], [-1.978, 1.393, -5.875], [-9.802, 2.772, -3.921], [-5.881, 2.772, -3.921], [-1.96, 2.772, -3.921], [-13.722, 2.772, -3.921], [-11.762, 4.158, -3.921], [-7.841, 4.158, -3.921], [-3.921, 4.158, -3.921], [0.0, 4.158, -3.921], [-7.841, 0.0, -1.96], [-3.921, 0.0, -1.96], [0.0, 0.0, -1.96], [-11.762, 0.0, -1.96], [-9.802, 1.386, -1.96], [-5.881, 1.386, -1.96], [-1.96, 1.386, -1.96], [-13.722, 1.386, -1.96], [-5.881, 2.772, 0.0], [-1.96, 2.772, 0.0], [-13.722, 2.772, 0.0], [-9.802, 2.772, 0.0], [-7.841, 4.158, 0.0], [-3.921, 4.158, 0.0], [0.0, 4.158, 0.0], [-11.762, 4.158, 0.0], [-3.921, 0.0, 1.96], [0.0, 0.0, 1.96], [-11.762, 0.0, 1.96], [-7.841, 0.0, 1.96], [-5.881, 1.386, 1.96], [-1.96, 1.386, 1.96], [-13.722, 1.386, 1.96], [-9.802, 1.386, 1.96], [-1.96, 2.772, 3.921], [-13.722, 2.772, 3.921], [-9.802, 2.772, 3.921], [-5.881, 2.772, 3.921], [-3.921, 4.158, 3.921], [0.0, 4.158, 3.921], [-11.762, 4.158, 3.921], [-7.841, 4.158, 3.921], [0.016, -0.034, 5.924], [-11.781, -0.016, 5.916], [-7.867, 0.025, 5.862], [-3.914, 0.01, 5.859], [-1.935, 1.367, 5.872], [-13.721, 1.388, 5.906], [-9.831, 1.397, 5.895], [-5.893, 1.388, 5.877], [-3.91, 4.114, 7.76], [-5.913, 2.824, 7.803], [-7.882, 4.2, 7.815], [-1.934, 2.737, 7.843], [-9.839, 2.821, 7.845], [-15.663, 4.12, 7.915], [-11.795, 4.184, 7.926], [-13.703, 2.719, 7.928], [-3.966, 0.002, 9.645], [-5.865, 1.437, 9.733], [-7.858, 0.128, 9.747], [-2.002, 1.346, 9.798], [-9.86, 1.53, 9.876], [-0.011, 5.375, 9.992], [-13.883, 1.463, 9.992], [-11.583, 5.426, 10.016], [-15.166, 3.338, 11.47], [-10.473, 3.525, 11.453], [-7.898, 3.845, 11.487], [-4.243, 4.165, 11.597], [-2.482, 2.56, 11.898], [-13.016, 5.46, 11.868], [-1.433, 5.413, 12.003], [-5.981, 2.333, 12.028], [-12.796, 2.963, 12.205], [-7.859, 0.693, 12.278], [-10.267, 0.751, 12.386], [-3.965, 1.086, 13.113], [-5.896, 5.174, 13.107], [-15.136, 1.004, 13.144], [-0.844, 3.602, 13.415], [-9.813, 2.645, 13.655], [-14.108, 4.298, 14.128], [-3.131, 4.45, 14.126], [-8.521, 4.566, 14.105], [-12.738, 1.544, 14.229], [-1.938, 1.576, 14.377], [-7.625, 1.797, 14.366], [-11.031, 3.761, 15.36], [-4.845, 0.96, 15.37], [-10.182, 1.022, 15.456], [-5.74, 3.706, 15.423], [-15.237, 1.016, 15.64], [-0.606, 3.77, 15.72], [-14.428, 4.711, 16.176], [-4.021, 4.67, 16.095], [-11.915, 1.969, 16.138], [-9.28, 4.739, 16.114], [-6.567, 1.944, 16.191], [-1.365, 1.868, 16.367], [-8.433, 2.887, 16.845], [-13.636, 2.888, 16.871], [-3.235, 2.786, 16.785], [-12.637, 0.078, 16.845], [-2.258, 0.044, 16.918], [-7.425, 0.057, 16.763], [-11.105, 2.57, 18.041], [-0.642, 2.559, 18.184], [-5.86, 2.573, 18.039], [-9.988, 5.325, 18.031], [-15.182, 5.302, 18.114], [-4.812, 5.338, 17.994], [-9.204, 1.73, 18.569], [-14.35, 1.706, 18.569], [-3.914, 1.673, 18.541], [-11.896, 4.484, 18.612], [-1.429, 4.527, 18.65], [-6.734, 4.48, 18.53], [-13.518, 3.396, 19.582], [-3.116, 3.441, 19.48], [-8.339, 3.399, 19.551], [-12.74, 0.62, 19.58], [-2.288, 0.685, 19.584], [-7.574, 0.623, 19.505], [-10.944, 4.278, 20.624], [-0.487, 4.315, 20.621], [-5.728, 4.292, 20.528], [-10.165, 1.499, 20.57], [-15.335, 1.493, 20.492], [-4.949, 1.522, 20.469], [-11.815, 5.959, 21.561], [-1.219, 6.032, 21.672], [-6.609, 5.997, 21.441], [-14.54, 3.206, 21.527], [-4.038, 3.223, 21.427], [-9.303, 3.191, 21.501], [-13.693, 5.07, 22.113], [-3.24, 5.181, 21.938], [-8.534, 5.121, 22.094], [-12.627, 2.332, 22.098], [-2.142, 2.402, 22.004], [-7.401, 2.355, 22.044], [-11.13, 5.007, 23.392], [-0.439, 4.616, 23.359], [-5.891, 4.982, 23.226], [-15.348, 1.847, 23.089], [-4.838, 2.131, 23.127], [-10.024, 2.196, 23.288]]}, "structure_relaxed_in_r2scan": {"lattice_angstrom": [[0.0, 5.545, 0.0], [-15.682, 0.0, 0.0], [-0.3, -1.227, 39.74]], "species": ["B", "B", "B", "Pd", "Pd", "B", "B", "B", "Pd", "Pd", "Pd", "Pd", "Pd", "Pd", "Pd", "Pd", "Pd", "Pd", "Si", "Si", "Si", "Pd", "Ge", "Pd", "Pd", "Si", "Ge", "Ge", "Pd", "Ge", "Pd", "Pd", "Pd", "Si", "Ge", "Ge", "Si", "Ge", "Ge", "Si", "Si", "Ge", "Si", "Si", "Si", "Si", "Ge", "Ge", "Ge", "Si", "Si", "Si", "Si", "Ge", "Ge", "Ge", "Ge", "Si", "Si", "Si", "Si", "Ge", "Ge", "Ge", "Ge", "Si", "Si", "Si", "Si", "Ge", "Ge", "Ge", "Ge", "Si", "Si", "Si", "Si", "Ge", "Ge", "Ge", "Ge", "Si", "Si", "Si", "Si", "Ge", "Ge", "Ge", "Ge", "Si", "Si", "Si", "Si", "Ge", "Ge", "Ge", "Ge", "Si", "Si", "Si", "Si", "Ge", "Ge", "Ge", "Ge", "Ge", "Si", "Ge", "Si", "Si", "Ge", "Ge", "Si", "Si", "Ge", "Si", "Ge", "Ge", "Si", "Ge", "Si", "Pd", "Pd", "Ge", "Ge", "Pd", "Pd", "Pd", "Pd", "Ge", "Si", "Pd", "Si", "Pd", "Ge", "Si", "Si", "Pd", "Pd", "Pd", "Pd", "Pd", "Pd", "Pd", "Pd", "Pd", "Pd", "Pd", "Pd", "B", "B", "B", "B", "B", "B", "Pd", "Pd", "Pd", "Pd", "Pd", "Pd", "Pd", "Pd", "Pd", "Pd", "Pd", "Pd", "B", "B", "B", "B", "B", "B", "Pd", "Pd", "Pd", "Pd", "Pd", "Pd", "Pd", "Pd", "Pd", "Pd", "Pd", "Pd", "B", "B", "B", "B", "B", "B", "Pd", "Pd", "Pd", "Pd", "Pd", "Pd", "Pd", "Pd", "Pd", "Pd", "Pd", "Pd"], "cartesian_positions_angstrom": [[-11.63, 4.377, -15.805], [-8.979, 1.604, -15.789], [-3.764, 1.601, -16.016], [-2.762, 5.22, -15.349], [-1.947, 2.379, -15.348], [-0.901, 4.243, -15.589], [-6.286, 4.379, -15.842], [-14.499, 1.677, -15.315], [-7.313, 2.705, -14.95], [-12.653, 2.619, -14.951], [-13.319, 5.422, -14.919], [-7.91, 5.449, -14.851], [-10.728, 4.524, -13.891], [-4.487, 2.134, -14.063], [-15.262, 3.393, -14.087], [-9.774, 1.78, -13.776], [-0.064, 0.674, -13.539], [-5.228, 4.883, -13.963], [-2.445, 0.951, -13.384], [-11.974, 1.04, -13.312], [-6.514, 1.16, -13.267], [-2.065, 3.978, -12.999], [-8.478, 3.805, -12.882], [-13.789, 2.206, -12.022], [-12.865, 4.898, -11.924], [-0.812, 2.205, -11.815], [-15.415, 4.424, -11.746], [-11.317, 2.958, -11.697], [-6.19, 3.324, -11.794], [-4.068, 4.456, -11.749], [-3.551, 1.938, -11.483], [-9.874, 5.043, -11.226], [-8.01, 1.435, -11.426], [-7.467, 4.894, -10.38], [-10.093, 1.677, -9.954], [-5.912, 1.536, -9.943], [-11.834, 5.514, -9.778], [-1.819, 1.372, -9.679], [-13.77, 1.358, -9.728], [-3.934, 0.126, -9.737], [-15.655, 5.448, -9.617], [-7.831, 4.184, -8.002], [-9.785, 2.78, -7.849], [-1.959, 2.806, -7.792], [-5.922, 2.763, -7.867], [-13.691, 2.767, -7.796], [-3.954, 4.165, -7.843], [-11.749, 4.147, -7.819], [-15.66, 4.102, -7.702], [-11.741, 0.003, -5.877], [-7.834, -0.02, -5.953], [-3.936, -0.006, -5.875], [0.002, 0.026, -5.839], [-13.701, 1.369, -5.861], [-9.778, 1.384, -5.895], [-5.886, 1.385, -5.896], [-1.982, 1.379, -5.867], [-9.802, 2.772, -3.921], [-5.881, 2.772, -3.921], [-1.96, 2.772, -3.921], [-13.722, 2.772, -3.921], [-11.762, 4.158, -3.921], [-7.841, 4.158, -3.921], [-3.921, 4.158, -3.921], [0.0, 4.158, -3.921], [-7.841, 0.0, -1.96], [-3.921, 0.0, -1.96], [0.0, 0.0, -1.96], [-11.762, 0.0, -1.96], [-9.802, 1.386, -1.96], [-5.881, 1.386, -1.96], [-1.96, 1.386, -1.96], [-13.722, 1.386, -1.96], [-5.881, 2.772, 0.0], [-1.96, 2.772, 0.0], [-13.722, 2.772, 0.0], [-9.802, 2.772, 0.0], [-7.841, 4.158, 0.0], [-3.921, 4.158, 0.0], [0.0, 4.158, 0.0], [-11.762, 4.158, 0.0], [-3.921, 0.0, 1.96], [0.0, 0.0, 1.96], [-11.762, 0.0, 1.96], [-7.841, 0.0, 1.96], [-5.881, 1.386, 1.96], [-1.96, 1.386, 1.96], [-13.722, 1.386, 1.96], [-9.802, 1.386, 1.96], [-1.96, 2.772, 3.921], [-13.722, 2.772, 3.921], [-9.802, 2.772, 3.921], [-5.881, 2.772, 3.921], [-3.921, 4.158, 3.921], [0.0, 4.158, 3.921], [-11.762, 4.158, 3.921], [-7.841, 4.158, 3.921], [0.014, -0.028, 5.915], [-11.778, -0.012, 5.907], [-7.862, 0.024, 5.857], [-3.914, 0.02, 5.848], [-1.937, 1.376, 5.879], [-13.725, 1.385, 5.902], [-9.823, 1.394, 5.892], [-5.895, 1.385, 5.873], [-3.924, 4.129, 7.742], [-5.911, 2.821, 7.797], [-7.875, 4.196, 7.805], [-1.953, 2.759, 7.841], [-9.826, 2.806, 7.846], [-15.677, 4.135, 7.918], [-11.798, 4.158, 7.898], [-13.723, 2.718, 7.907], [-3.979, 0.022, 9.617], [-5.892, 1.442, 9.729], [-7.871, 0.102, 9.757], [-2.009, 1.354, 9.781], [-9.871, 1.505, 9.875], [-0.036, 5.426, 9.967], [-13.815, 1.394, 9.949], [-11.632, 5.452, 9.925], [-15.224, 3.382, 11.45], [-10.538, 3.476, 11.46], [-7.956, 3.752, 11.476], [-4.258, 4.159, 11.534], [-2.473, 2.6, 11.878], [-12.868, 5.33, 11.894], [-1.381, 5.456, 12.037], [-5.936, 2.347, 12.056], [-12.845, 2.795, 12.082], [-7.784, 0.617, 12.231], [-10.178, 0.73, 12.402], [-3.942, 1.082, 13.129], [-5.841, 5.162, 13.091], [-14.934, 0.894, 13.099], [-0.85, 3.582, 13.406], [-9.884, 2.602, 13.677], [-14.07, 4.189, 14.123], [-3.123, 4.456, 14.106], [-8.523, 4.484, 14.026], [-12.68, 1.534, 14.217], [-1.961, 1.596, 14.359], [-7.662, 1.736, 14.32], [-10.99, 3.69, 15.414], [-4.882, 0.91, 15.368], [-10.194, 0.928, 15.44], [-5.752, 3.653, 15.39], [-15.239, 0.925, 15.564], [-0.586, 3.709, 15.7], [-14.409, 4.648, 16.175], [-4.037, 4.621, 16.078], [-11.9, 1.888, 16.176], [-9.211, 4.702, 16.098], [-6.606, 1.906, 16.153], [-1.359, 1.81, 16.353], [-8.474, 2.8, 16.824], [-13.667, 2.777, 16.84], [-3.246, 2.726, 16.771], [-12.606, -0.026, 16.841], [-2.244, -0.027, 16.884], [-7.383, -0.022, 16.75], [-11.119, 2.558, 18.072], [-0.669, 2.547, 18.18], [-5.887, 2.567, 18.019], [-9.96, 5.319, 18.03], [-15.181, 5.314, 18.082], [-4.801, 5.333, 17.986], [-9.224, 1.736, 18.611], [-14.378, 1.725, 18.604], [-3.971, 1.699, 18.56], [-11.832, 4.504, 18.664], [-1.419, 4.532, 18.654], [-6.677, 4.494, 18.586], [-13.503, 3.427, 19.546], [-3.124, 3.462, 19.435], [-8.324, 3.417, 19.535], [-12.751, 0.645, 19.557], [-2.326, 0.681, 19.554], [-7.583, 0.636, 19.493], [-10.928, 4.311, 20.648], [-0.456, 4.342, 20.594], [-5.727, 4.308, 20.561], [-10.167, 1.533, 20.599], [-15.342, 1.518, 20.496], [-4.969, 1.538, 20.492], [-11.846, 6.01, 21.531], [-1.285, 6.054, 21.569], [-6.656, 6.016, 21.418], [-14.476, 3.258, 21.462], [-4.016, 3.236, 21.364], [-9.263, 3.222, 21.489], [-13.703, 5.158, 22.084], [-3.274, 5.207, 21.937], [-8.554, 5.169, 22.109], [-12.586, 2.406, 22.1], [-2.13, 2.466, 21.939], [-7.387, 2.387, 22.073], [-11.152, 5.118, 23.398], [-0.478, 4.81, 23.317], [-5.939, 5.111, 23.258], [-15.323, 2.046, 23.057], [-4.807, 2.297, 23.152], [-10.004, 2.336, 23.329]]}}], "notes_on_the_results": {"notes": ["in all of its cells the two crystals have mixed, so the interface isn't abrupt: the barrier there is that of the mixed layer found, and not of the contact's own crystal and face, and the interface energy includes the heat of that reaction, as far as this thin cell and short search let it go", "the search could add or remove atoms at the chemical potentials given, as if from a reservoir, and the interface energy includes what that gained; had the two crystals been their only source, with pure elements left over, the same cells would give −0.07 J/m², or less if those elements reacted in turn"]}, "run_times": ["structure search with the learned potential PET-MAD, 4 runs (203 to 264 atoms): 1,592 to 2,059 s each on 16 vCPUs (AMD EPYC).", "r²SCAN relaxation in our DFT code (258 atoms): 456 s on 60 vCPUs (AMD EPYC).", "r²SCAN single point in our DFT code (258 atoms): 618 s on 60 vCPUs (AMD EPYC).", "r²SCAN relaxation in our DFT code (203 atoms): 400 s on 16 vCPUs (AMD EPYC).", "r²SCAN single point in our DFT code (203 atoms): 559 s on 60 vCPUs (AMD EPYC)."]}